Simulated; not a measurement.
{"formula": "SrTaO3", "space_group": "Pm-3m", "property": "plasma frequency and Fermi velocity", "method": {"name": "r²SCAN", "program": "The DFT code and BoltzTraP2 26.3.1", "known_error": "In our tests on 28 metals, its plasma frequencies missed the measured ones by 13% in the median and were mostly too high, most of all in the magnets Fe and FeSn, at 1.7 and 2.6 times the measured."}, "notes": ["BoltzTraP2 interpolated the bands from 140 irreducible k-points. The sums over the Fermi surface are at 300 K, without spin–orbit coupling. The plasma frequency is Drude's, unscreened. All electrons are taken to have one mean free path λ, which isn't calculated. Correlations that make electrons heavier are left out."], "structure": {"cell": {"a": 4.032}, "sites": [["Sr", "1a", 0, 0, 0], ["Ta", "1b", 0.5, 0.5, 0.5], ["O", "3c", 0, 0.5, 0.5]], "relaxed_in": "r²SCAN", "starting_structure": "a calculated one from the Materials Project"}, "values": {"plasma_frequency_eV": 5.04, "rms_fermi_velocity_1e5_m_per_s": 7.54, "resistivity_times_mean_free_path_1e-16_ohm_m2": 14.6}, "ground_state": {"method": "r²SCAN", "program": "dft", "energy_above_hull_meV_per_atom": 74, "magnetic_order": "none"}, "notes_on_the_results": {"notes": ["On their own k-mesh, these sums have 0.22 states per eV and atom at the Fermi level."]}, "run_times": {"this_property": ["r²SCAN single point with band energies, 3 runs (5 atoms, 686 k-points): from 7 s (bands at 55 k-points) to 13 s (bands at 320 k-points) on 4 vCPUs (AMD EPYC), summing to 29 s.", "BoltzTraP2, band interpolation and Boltzmann transport, 2 runs (5 atoms, 3 bands): 6 s (140 irreducible k-points) and 7 s (55 irreducible k-points) on 4 vCPUs (AMD EPYC).", "Together these used 2.8 vCPU-minutes."]}}